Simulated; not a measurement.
{"formula": "IrClF4", "space_group": "P2_1", "property": "magnetic ground state among collinear orders", "method": {"name": "r²SCAN+rVV10", "program": "The DFT code, and the DFT code for spin–orbit coupling, in r²SCAN's locally collinear form", "known_error": "On insulators without a U in our tests, it told rightly whether a magnet has a net moment or is an antiferromagnet in 124 of 135, missed measured ordered moments by 0.4 μB on average, and gave an order to 9 of 22 that really have none. Its competing phases and elements may have used any of our builds. Put on one zero, their energies agreed within 0.13 meV per atom in nine of ten, but about one magnetic run in fifty ended in another state."}, "notes": ["The moments are spins alone, and a site's is that within a sphere whose radius is about 0.4 of its atom's shortest bond. That holds only a third to three quarters of a 4d or 5d ion's spin.", "A label such as F4 counts that element's sites, in the structure's order.", "The values with spin–orbit coupling rest on a further run, with no atom moved and the spins started along c. All the others leave it out.", "Without a U, the gap in r²SCAN+rVV10 of a compound with moments on an open d shell can be several times too narrow.", "The magnetic orders were compared without spin–orbit coupling, which is strong on Ir, and can change which is lowest."], "caution": "Some of these results are doubtful; see the notes after them.", "structure": {"cell": {"a": 5.605, "b": 5.065, "c": 7.036, "beta": 93.64}, "sites": [["Ir", "2a", 0.0998, 0, 0.183], ["Cl", "2a", 0.3299, 0.8169, 0.4096], ["F", "2a", 0.076, 0.3094, 0.3239], ["F", "2a", 0.1242, 0.6683, 0.0293], ["F", "2a", 0.1789, 0.3725, 0.7246], ["F", "2a", 0.3518, 0.1341, 0.0553]], "relaxed_in": "r²SCAN+rVV10", "starting_structure": "a calculated one from the Alexandria database"}, "values": {"magnetic_order": "antiferromagnetic", "kind_of_order_is_decided_in_this_method": true, "net_moment_μB_per_formula_unit": 0.0, "site_moments_μB": {"Ir": [0.79, -0.79], "Cl": [0.14, -0.14], "F4": [0.19, -0.19], "F1": [0.09, -0.09], "F3": [0.19, -0.19]}, "with_spin_orbit": {"sizes_of_spin_moments_μB": {"Ir": 0.72, "F": {"from": 0.03, "to": 0.18}}}, "without_it_on_the_same_k_points": {"sizes_of_spin_moments_μB": {"Ir": 0.8, "F": {"from": 0.03, "to": 0.19}}}, "list_of_orders": [{"order": "the ground state's order (spins opposed in none of the Ir–Ir pairs at 3.73 Å, all at 5.31 Å and all at 5.60 Å)", "energy_meV_per_magnetic_atom": -12.5}, {"order": "spins opposed in none of the Ir–Ir pairs at 3.73 Å, all at 5.31 Å and none at 5.60 Å", "energy_meV_per_magnetic_atom": -11.5}, {"order": "spins opposed in all of the Ir–Ir pairs at 3.73 Å, all at 5.31 Å and none at 5.60 Å", "energy_meV_per_magnetic_atom": -10.0}, {"order": "parallel spins", "energy_meV_per_magnetic_atom": 0}]}, "ground_state": {"method": "r²SCAN+rVV10", "program": "The DFT code, and the DFT code for spin–orbit coupling, in r²SCAN's locally collinear form", "energy_above_hull_meV_per_atom": 34}, "notes_on_the_results": {"notes": ["By their coarse meshes of k-points, the list's energies can be several meV off.", "The crystal's relaxation began in space group P1 with 12 atoms in the primitive cell, and ended within 0.03 Å of the higher symmetry of space group P2_1.", "Spins are parallel out to 5.07 Å, and opposed in all of the Ir–Ir pairs at 5.31 Å and in all at 5.60 Å. The spins form (101) layers 1.8 to 2.4 Å apart, two up and two down.", "This is the lowest state found from 24 collinear starts. The list's distances and energies, per Ir, are from rougher runs with fewer k-points, on one structure close to the final one. With the two compared states relaxed and with the full k-points, this state lies 10.9 meV per Ir below parallel spins. The list leaves out further states, from +0.5 up.", "By the formula's charges, its Ir has four 5d electrons, and in an octahedron spin–orbit coupling usually leaves such an ion with no moment (J = 0). So the real crystal may well have no moments on Ir, and no order of them. In our tests K₂OsBr₆ and Ba₂YIrO₆ kept their moments even with the coupling, though both are really non-magnetic (Warzanowski et al., doi:10.1103/PhysRevB.108.125120, 2023; and Hammerath et al., arXiv:1707.06027, 2017).", "The two runs' gaps are 0.41 eV with the coupling and 0.34 eV without it. The gap with the coupling is given as it stands, so its difference from the ground state's own gap includes the change of PAW data. With the coupling, single spins ended up to 26° from their starting order and axis, so its changes include that.", "With spin–orbit coupling, Ir's spin density can point many ways within each atom, and r²SCAN has no unique form for that. The run with it takes the locally collinear form, which follows the spin's direction at each point. The gap and Ir's spin can depend strongly on that choice, and on the code. The projected form, which is the DFT code's default and takes only the spin along one axis, tends to give narrower gaps, and the multicollinear form wider ones. None is known to be the most accurate.", "The integral of the spin density's size, whatever its direction, is 1.89 μB per formula unit with the coupling and 2.06 without it."]}}